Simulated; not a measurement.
{"material": "amorphous SiO₂/largely crystalline HfO₂ with an oxide layer of Po", "family": "dipole layers between amorphous silica and largely crystalline hafnia", "design": {"dopant": "Po", "codopant": null, "share": 50}, "added_cations_1e14_per_cm2": {"Po": 7.26}, "method": "Learned potentials made this structure. NEP89 quenched the two films, and PET-MAD relaxed them, and then, with every mass set to 25 u, melted the middle of the stack at 5000 K, held it at 3200 K for 4.5 ps, cooled it to 1400 K in 9 ps and then to 100 K, and relaxed it. r²SCAN at 500 eV (PAW, Γ point, dipole correction) then relaxed it for up to 12 steps, towards 0.12 eV/Å. Atoms tagged 0 stayed where the potentials put them, and those tagged 2 moved as one body. The undoped stacks' and crystalline oxides' values were calculated beforehand in the DFT code, with the same PAW files. A threshold shift is the vacuum step of a blank, which is the same stack with a layer of HfO₂, less this stack's.", "check_against_measurements": "This method missed its check: for six elements, differences between mean shifts were 0.32 V off, where 0.25 was allowed and predicting no change gives 0.44. That supports a large change's direction, and not its size. The other quantities are unchecked. No measured shift was compared for Po.", "limits": "There is no silicon channel, gate metal or fixed charge, and the layer was put at the interface by hand. The potentials have no explicit long-range electrostatics. PET-MAD's energies favour large dipoles more than r²SCAN's do, so it probably exaggerates differences between layers. The slab's free faces can set its gap. The melt's height is fixed by an assumed volume for each oxide, which the added thickness mostly repeats.", "note": "This is one small glass. Its step scatters from glass to glass by 0.6 to 1.2 V, depending on the layer, so only the mean of many is a prediction. A state's shares are as the DFT code divides it among the atoms, and another division would give other shares.", "zero_of_the_shifts": "The blank only adds HfO₂ to HfO₂, which should shift nothing, yet its vacuum step lies 0.26 ± 0.05 V from that of the stack with no layer, for an unknown cause. So the zero of these shifts is unsure by about that much, and those from the blank were mostly more negative than the measured ones.", "threshold_shift_of_all_cells_V": {"mean": -0.785, "standard_error": 0.059, "cells": 126, "mean_from_the_stack_with_no_layer": -0.517}, "r2SCAN": {"vacuum_step_hafnia_less_silica_eV": -1.456, "slab_gap_eV": 2.658, "highest_filled_state_shares": {"Si": 0.0, "O": 0.95, "Hf": 0.04, "Po": 0.0}, "lowest_empty_state_shares": {"Si": 0.01, "O": 0.47, "Hf": 0.03, "Po": 0.49}, "threshold_shift_V": -0.385, "largest_force_left_eV_per_angstrom": 0.578, "dopants": {"Po": {"effective_coordination_number": 3.99, "oxygen_bond_angstrom": 2.114, "share_of_its_oxygens_on_Si": 0.41, "share_of_its_oxygens_on_Hf": 0.48}}, "Si_O_Si_bridges": 43, "oxygens_on_one_Si": 11, "O_O_bonds": 0}, "structure_from_the_learned_potentials": {"cell_angstrom": [10.5, 10.5, 30.0], "elements": "Si O O O O Si Si O O O Si O Si O O Si Si O Si Si O O O O O O O Si O O Si O O O O O O O Si O Si Si O O Si O Si O O O O Si O O O O Si O O O Si O O Si O O Si O O Si Si Si O O O O Hf O O Hf Hf O O O O O Hf O O O O O Hf O O O Hf O O O O O O Hf O O Hf Hf Hf O O O O O Hf O O Hf Hf Hf O O Hf O O Hf O O O O Hf Hf O O Hf O Hf O Hf Hf O Hf Hf O O Po Po O O O Po O O O O O O O Po O O Po O Po Po Po O O", "tags": "111110100100100011010101010011010011110010011010100100100001111001011011112111211211121112121122212211112122121221111112222221212122112222122222111111111111111111111111", "positions_angstrom": [[10.419, 1.748, 14.729], [9.057, 6.557, 15.401], [1.418, 8.454, 11.76], [4.88, 10.198, 12.212], [2.276, 9.741, 16.475], [1.683, 9.349, 6.097], [9.117, 7.034, 9.765], [3.358, 4.165, 8.692], [4.925, 0.256, 5.854], [8.469, 8.482, 10.149], [9.61, 0.079, 6.281], [5.833, 0.377, 8.321], [3.26, 1.887, 11.629], [0.012, 7.313, 8.973], [5.95, 8.423, 5.525], [5.747, 9.278, 8.591], [8.187, 1.868, 10.193], [2.42, 3.209, 12.024], [7.364, 8.308, 6.369], [6.119, 0.8, 12.118], [2.105, 6.207, 7.94], [0.166, 4.438, 12.535], [8.967, 1.576, 6.103], [1.836, 5.879, 19.091], [4.511, 8.769, 7.646], [5.726, 8.764, 10.103], [7.072, 8.589, 7.952], [4.584, 9.181, 6.051], [9.009, 0.507, 10.506], [2.338, 0.595, 12.031], [1.116, 0.447, 8.402], [6.773, 1.437, 13.544], [8.209, 4.13, 6.793], [3.106, 8.949, 5.374], [8.232, 4.115, 13.426], [2.407, 5.794, 12.499], [6.687, 1.685, 10.83], [4.714, 2.033, 12.363], [8.014, 2.541, 7.025], [8.266, 6.064, 8.693], [0.934, 9.388, 15.617], [0.682, 6.831, 7.568], [0.907, 7.991, 6.49], [9.493, 9.2, 12.542], [4.622, 8.936, 11.261], [1.533, 2.036, 8.387], [8.551, 9.647, 11.268], [8.243, 2.182, 8.597], [1.458, 4.958, 10.228], [2.145, 10.183, 7.409], [6.48, 2.259, 6.617], [1.959, 9.816, 11.081], [10.131, 0.107, 7.838], [10.202, 5.732, 6.912], [3.31, 9.266, 10.392], [7.892, 6.78, 6.2], [8.597, 5.654, 7.144], [3.987, 2.076, 7.427], [8.492, 9.428, 5.961], [9.494, 6.433, 11.21], [1.576, 4.548, 11.789], [3.732, 6.236, 10.241], [8.897, 3.096, 11.01], [5.31, 1.259, 7.058], [0.48, 10.253, 5.403], [3.517, 1.886, 10.027], [3.064, 2.584, 8.625], [1.061, 10.366, 9.886], [4.935, 5.095, 12.404], [2.675, 5.5, 9.26], [3.891, 6.191, 11.875], [9.39, 3.405, 12.519], [2.524, 0.886, 18.768], [5.609, 2.94, 18.581], [1.973, 9.364, 22.813], [9.954, 2.032, 13.184], [5.675, 6.579, 16.738], [6.447, 5.13, 15.192], [8.971, 9.364, 22.811], [3.644, 9.645, 18.869], [2.127, 7.106, 20.531], [3.723, 9.038, 24.625], [3.987, 8.138, 20.157], [4.081, 3.343, 15.132], [0.374, 8.02, 21.11], [1.968, 1.392, 22.611], [9.0, 1.989, 20.395], [8.882, 3.61, 19.054], [3.86, 2.821, 20.657], [5.472, 4.112, 22.811], [7.174, 0.245, 20.994], [8.973, 4.116, 22.814], [5.429, 6.759, 20.543], [1.779, 8.78, 19.141], [3.721, 1.345, 24.565], [0.221, 6.597, 24.576], [3.723, 10.477, 23.095], [5.519, 0.145, 18.907], [7.222, 6.596, 24.571], [1.973, 4.116, 22.81], [7.137, 5.447, 20.893], [0.007, 5.442, 21.011], [3.738, 0.213, 20.936], [5.45, 1.603, 20.475], [0.224, 3.786, 24.624], [7.171, 8.042, 20.467], [5.472, 7.892, 24.201], [0.221, 10.479, 23.096], [0.283, 4.664, 19.106], [7.22, 3.786, 24.626], [9.298, 8.773, 19.122], [0.221, 9.04, 24.624], [8.97, 1.392, 22.614], [4.43, 8.455, 17.364], [7.013, 4.349, 19.186], [5.582, 5.903, 18.751], [9.453, 6.274, 18.864], [7.329, 9.645, 19.262], [9.23, 7.176, 20.66], [8.971, 7.892, 24.202], [8.973, 6.643, 22.617], [3.723, 6.596, 24.573], [5.471, 2.64, 24.201], [5.469, 1.391, 22.615], [0.221, 1.346, 24.568], [2.248, 1.793, 20.557], [7.22, 9.037, 24.626], [8.623, 0.76, 18.878], [5.47, 6.639, 22.618], [1.216, 8.235, 14.533], [8.972, 2.641, 24.2], [1.971, 7.893, 24.205], [6.451, 2.383, 16.042], [7.114, 2.792, 20.636], [0.222, 5.231, 23.102], [5.473, 9.362, 22.809], [3.723, 5.23, 23.1], [7.222, 1.345, 24.572], [8.951, 7.395, 17.29], [7.222, 5.228, 23.099], [1.97, 6.643, 22.62], [1.972, 2.641, 24.197], [7.223, 10.479, 23.098], [3.722, 3.787, 24.625], [3.885, 6.066, 16.136], [8.479, 4.612, 15.618], [4.104, 8.88, 15.358], [2.832, 3.577, 17.443], [10.268, 8.872, 16.676], [0.542, 2.844, 20.083], [7.227, 0.631, 15.356], [9.001, 1.835, 15.581], [7.569, 5.498, 17.356], [7.227, 8.27, 17.608], [0.198, 0.4, 20.75], [5.038, 0.204, 15.577], [0.412, 0.22, 14.864], [5.916, 7.94, 15.249], [5.66, 3.713, 13.775], [3.74, 5.75, 21.074], [0.334, 4.829, 17.014], [0.018, 7.489, 12.859], [7.204, 10.012, 12.036], [0.301, 10.164, 18.75], [2.084, 4.616, 15.89], [4.427, 2.246, 16.968], [1.01, 2.816, 15.202], [4.409, 7.67, 12.259]]}, "structure_after_r2SCAN": {"cell_angstrom": [10.5, 10.5, 30.0], "elements": "Si O O O O Si Si O O O Si O Si O O Si Si O Si Si O O O O O O O Si O O Si O O O O O O O Si O Si Si O O Si O Si O O O O Si O O O O Si O O O Si O O Si O O Si O O Si Si Si O O O O Hf O O Hf Hf O O O O O Hf O O O O O Hf O O O Hf O O O O O O Hf O O Hf Hf Hf O O O O O Hf O O Hf Hf Hf O O Hf O O Hf O O O O Hf Hf O O Hf O Hf O Hf Hf O Hf Hf O O Po Po O O O Po O O O O O O O Po O O Po O Po Po Po O O", "tags": "111110100100100011010101010011010011110010011010100100100001111001011011112111211211121112121122212211112122121221111112222221212122112222122222111111111111111111111111", "positions_angstrom": [[10.407, 1.86, 14.599], [9.009, 6.769, 15.219], [1.423, 8.489, 11.726], [4.902, 10.219, 12.254], [2.242, 9.997, 16.302], [1.683, 9.349, 6.097], [9.104, 7.065, 9.748], [3.358, 4.165, 8.692], [4.925, 0.256, 5.854], [8.503, 8.543, 10.123], [9.61, 0.079, 6.281], [5.833, 0.377, 8.321], [3.262, 1.917, 11.636], [0.012, 7.313, 8.973], [5.95, 8.423, 5.525], [5.747, 9.278, 8.591], [8.182, 1.926, 10.191], [2.416, 3.237, 12.042], [7.364, 8.308, 6.369], [6.13, 0.846, 12.11], [2.105, 6.207, 7.94], [0.162, 4.528, 12.52], [8.967, 1.576, 6.103], [1.776, 6.145, 18.837], [4.511, 8.769, 7.646], [5.732, 8.772, 10.11], [7.072, 8.589, 7.952], [4.584, 9.181, 6.051], [9.028, 0.59, 10.548], [2.348, 0.619, 12.048], [1.116, 0.447, 8.402], [6.837, 1.502, 13.497], [8.209, 4.13, 6.793], [3.106, 8.949, 5.374], [8.221, 4.256, 13.382], [2.412, 5.827, 12.5], [6.679, 1.737, 10.818], [4.72, 2.06, 12.36], [8.014, 2.541, 7.025], [8.266, 6.064, 8.693], [0.915, 9.553, 15.471], [0.682, 6.831, 7.568], [0.907, 7.991, 6.49], [9.475, 9.223, 12.539], [4.634, 8.985, 11.262], [1.533, 2.036, 8.387], [8.562, 9.7, 11.252], [8.243, 2.182, 8.597], [1.459, 4.973, 10.231], [2.145, 10.183, 7.409], [6.48, 2.259, 6.617], [1.971, 9.853, 11.074], [10.131, 0.107, 7.838], [10.202, 5.732, 6.912], [3.339, 9.348, 10.383], [7.892, 6.78, 6.2], [8.597, 5.654, 7.144], [3.987, 2.076, 7.427], [8.492, 9.428, 5.961], [9.445, 6.48, 11.211], [1.585, 4.582, 11.79], [3.717, 6.271, 10.226], [8.846, 3.22, 10.949], [5.31, 1.259, 7.058], [0.48, 10.253, 5.403], [3.512, 1.906, 10.038], [3.064, 2.584, 8.625], [1.055, 10.392, 9.894], [4.941, 5.161, 12.364], [2.675, 5.5, 9.26], [3.881, 6.243, 11.853], [9.348, 3.536, 12.45], [2.432, 1.129, 18.589], [5.524, 3.265, 18.379], [1.928, 9.691, 22.617], [9.891, 2.146, 13.078], [5.491, 6.717, 16.536], [6.382, 5.253, 15.09], [8.927, 9.691, 22.616], [3.59, 9.899, 18.678], [2.063, 7.356, 20.311], [3.679, 9.364, 24.43], [3.933, 8.439, 19.981], [4.104, 3.477, 15.014], [0.33, 8.335, 20.878], [1.924, 1.718, 22.416], [8.916, 2.272, 20.193], [8.804, 3.906, 18.834], [3.788, 3.12, 20.436], [5.428, 4.439, 22.616], [7.157, 0.593, 20.786], [8.928, 4.442, 22.619], [5.375, 7.072, 20.363], [1.737, 9.03, 18.922], [3.677, 1.672, 24.37], [0.177, 6.924, 24.38], [3.679, 10.803, 22.899], [5.447, 0.466, 18.695], [7.178, 6.922, 24.375], [1.929, 4.442, 22.614], [7.102, 5.777, 20.696], [-0.019, 5.77, 20.8], [3.691, 0.523, 20.735], [5.382, 1.917, 20.3], [0.18, 4.113, 24.429], [7.09, 8.363, 20.239], [5.427, 8.218, 24.006], [0.177, 10.805, 22.9], [0.204, 4.96, 18.921], [7.176, 4.113, 24.431], [9.22, 9.075, 18.96], [0.177, 9.366, 24.429], [8.925, 1.719, 22.419], [4.348, 8.652, 17.172], [6.948, 4.659, 19.017], [5.507, 6.19, 18.574], [9.395, 6.585, 18.653], [7.281, 9.973, 19.062], [9.177, 7.498, 20.469], [8.927, 8.219, 24.006], [8.929, 6.97, 22.422], [3.679, 6.922, 24.378], [5.427, 2.967, 24.005], [5.425, 1.718, 22.419], [0.177, 1.672, 24.372], [2.178, 2.092, 20.366], [7.176, 9.364, 24.43], [8.593, 1.064, 18.654], [5.425, 6.966, 22.422], [1.21, 8.317, 14.487], [8.928, 2.967, 24.005], [1.927, 8.22, 24.009], [6.478, 2.546, 15.969], [7.044, 3.117, 20.442], [0.178, 5.557, 22.906], [5.429, 9.689, 22.613], [3.679, 5.556, 22.904], [7.178, 1.671, 24.376], [8.851, 7.722, 17.103], [7.178, 5.554, 22.904], [1.926, 6.97, 22.425], [1.928, 2.967, 24.001], [7.179, 10.805, 22.902], [3.678, 4.113, 24.429], [3.732, 6.125, 16.022], [8.465, 4.877, 15.56], [4.058, 9.155, 15.185], [2.73, 3.715, 17.292], [10.22, 9.13, 16.525], [0.472, 3.145, 19.893], [7.258, 0.814, 15.341], [9.033, 1.958, 15.511], [7.495, 5.84, 17.189], [7.218, 8.755, 17.333], [0.155, 0.698, 20.56], [5.042, 0.407, 15.465], [0.392, 0.328, 14.63], [5.776, 8.042, 15.061], [5.707, 3.808, 13.698], [3.687, 6.051, 20.867], [0.241, 5.022, 16.794], [-0.003, 7.531, 12.82], [7.197, 10.045, 12.0], [0.275, 10.418, 18.609], [2.008, 4.744, 15.754], [4.389, 2.449, 16.855], [1.006, 2.916, 15.078], [4.368, 7.725, 12.252]]}, "run_times": ["melt and quench of 2 cells with the learned potential PET-MAD, 64 runs (168 atoms): 2,073 to 5,626 s each on 4 vCPUs (AMD EPYC, Intel Xeon).", "r²SCAN relaxation, 128 runs (168 atoms): 518 to 2,267 s each on 16 vCPUs (AMD EPYC, Intel Xeon).", "HSE06 single point, 4 runs (168 atoms): 678 to 897 s each on 16 vCPUs (AMD EPYC)."]}